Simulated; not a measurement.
{"formula": "SrFe3(PO4)3", "space_group": "Imma", "property": "altermagnetism and spin splitting", "method": {"name": "r²SCAN+U (U = 2.5 eV on Fe)", "program": "dft", "known_error": "Its classing of a given order agreed with a second analysis for all 137 antiferromagnets in our tests, so it is as sure as the calculated order and structure."}, "notes": ["The remaining notes are on the crystal's structure and ground state.", "In our tests on oxides, the gap in r²SCAN with a U missed measured ones by 0.5 eV on average, and was about as often too wide as too narrow.", "r²SCAN+U can choose the wrong magnetic order, or give one to a crystal that really has none."], "structure": {"cell": {"a": 10.484, "b": 13.47, "c": 6.542}, "sites": [["Sr", "4e", 0, 0.25, 0.4002], ["Fe", "4a", 0, 0, 0], ["Fe", "8g", 0.25, 0.6321, 0.25], ["P", "4e", 0, 0.25, 0.9052], ["P", "8g", 0.25, 0.0733, 0.25], ["O", "8h", 0, 0.1574, 0.0417], ["O", "8i", 0.1164, 0.25, 0.76], ["O", "16j", 0.1386, 0.0012, 0.796], ["O", "16j", 0.2103, 0.1363, 0.4329]], "relaxed_in": "r²SCAN+U (U = 2.5 eV on Fe)", "starting_structure": "a measured one from the Crystallography Open Database"}, "values": {"is_altermagnet": false, "largest_spin_moment_within_a_sphere_μB": 4.03, "best_other_order_less_best_altermagnet_meV_per_magnetic_atom": -4.4}, "ground_state": {"method": "r²SCAN+U", "program": "dft", "energy_above_hull_meV_per_atom": 0, "magnetic_order": "antiferromagnetic"}, "notes_on_the_results": {"notes": ["In the calculated order, spins are opposed in all of the Fe2–Fe2 pairs at 3.18 Å and in all of the Fe1–Fe2 pairs at 3.57 Å. An element's sites are numbered as they come in the structure. The real crystal's pattern can be another.", "It isn't an altermagnet, since a translation takes one spin's atoms to the other's, which makes the two spins' bands the same at every k-point. Of the orders that were searched, the best altermagnet lies 4.4 meV per Fe higher. That compares the best order of each sort on the structure and k-points of the search's rougher runs, and so leaves out what each gains by relaxing."]}}